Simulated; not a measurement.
{"formula": "CaYIr", "space_group": "F-43m", "property": "Mössbauer parameters", "of": {"nucleus": "193Ir"}, "method": {"name": "r²SCAN", "program": "dft", "known_error": "In our tests its isomer shifts missed 7 measured ones by 0.12 mm/s on average, of a range of 2.5, but none was in an alloy."}, "notes": ["The parameters are for atoms at rest. They are calculated with harder PAW data than usual. Velocities are for the γ ray of 73 keV.", "The isomer shift is against Ir metal, from the density at the nucleus by a straight line that is fitted to the measured shifts of 7 sites. So few sites make the known error itself unsure, and five of them are complex ions, which we calculated in salts of our own choice.", "The values leave out spin–orbit coupling.", "The remaining notes are on the crystal's structure and ground state.", "The ground state's two gaps alone don't show whether spin–orbit coupling has inverted the bands."], "caution": "The crystal's structure or ground state is in some doubt; see the notes after the results.", "structure": {"cell": {"a": 6.785}, "sites": [["Ca", "4a", 0, 0, 0], ["Y", "4b", 0.5, 0.5, 0.5], ["Ir", "4c", 0.25, 0.25, 0.25]], "relaxed_in": "r²SCAN", "starting_structure": "a calculated one from the Open Quantum Materials Database"}, "values": {"sites": {"Ir": {"isomer_shift_mm_per_s": 2.71, "quadrupole_splitting_mm_per_s": 0}}}, "ground_state": {"method": "r²SCAN", "program": "dft", "energy_above_hull_meV_per_atom": 83, "magnetic_order": "none"}, "notes_on_the_results": {"notes": ["By Löwdin's projections, Ir's d orbitals hold 8.36 electrons. These counts move charge from anions to cations, so they compare only between sites with like neighbours, and to about 0.03 electron.", "The remaining notes are on the crystal's structure and ground state.", "The ground state's bands, in r²SCAN, touch or overlap only slightly, and that functional can close a real gap."]}, "run_times": {"this_property": ["r²SCAN single point with electric field gradients, 2 runs (3 atoms, 800 eV cutoff): 21 s (17×17×17 k-mesh) and 75 s (23×23×23 k-mesh) on 4 vCPUs.", "r²SCAN single point (3 atoms, 14×14×14 k-mesh): 15 s on 4 vCPUs (Intel Xeon).", "Together these used 7.4 vCPU-minutes."]}}